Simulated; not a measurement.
{"formula": "CoN", "space_group": "F-43m", "property": "pair of antisites", "of": {"defect": "Co and N on each other's sites", "charge": 0}, "method": {"name": "r²SCAN supercell, relaxed in a fixed cell", "program": "our DFT code", "known_error": "It wasn't checked against measurement; in our tests larger cells changed it by up to 0.52 eV, and may change it by more where the two atoms aren't neighbours or leave their sites."}, "notes": ["Two nearby atoms of unlike elements, from among Co and N, were exchanged in an antiferromagnetic supercell of 72 atoms that repeats every 9.4 Å, and all atoms were relaxed in the fixed cell.", "The remaining notes are on the crystal's structure and ground state.", "r²SCAN can give a metal moments that are too large, or that the real one lacks, and can choose the wrong order.", "r²SCAN puts the magnetic metals Cr, Fe and Co too low in energy beside many of their compounds, so this crystal's energy above the hull may be too high."], "caution": "Some of these results are doubtful; see the notes after them.", "values": {"energy_to_exchange_two_nearby_atoms_eV": 5.04}, "structure": {"cell": {"a": 4.252}, "sites": [["Co", "4a", 0, 0, 0], ["N", "4c", 0.25, 0.25, 0.25]], "relaxed_in": "r²SCAN", "starting_structure": "a calculated one from the Materials Project"}, "ground_state": {"method": "r²SCAN", "program": "our DFT code", "energy_above_hull_meV_per_atom": 119, "magnetic_order": "antiferromagnetic"}, "repeats": [{"of": "a swap", "report": ["Swap, by VASP in r²SCAN, with the atoms where our DFT code left them: 4.99 eV.", "It ran on the relaxation's k-points, where it gave 4.98 eV, and takes the first calculation's correction for finer ones. Its own bands weren't checked for crowding by electrons or holes.", "The repeat keeps the first calculation's atoms and supercell, so it doesn't show whether a lower form was missed, or test the supercell's size."]}], "notes_on_the_results": {"notes": ["Those differ slightly, which adds to the error of any difference between the runs, and can by itself fail a check.", "The pair is Co–N (1.84 Å), whose exchange takes 5.04 eV.", "The mean distance to the atoms that were nearest to each site goes from 1.84 to 1.56 Å with N on Co's site (3 N and 1 Co, which end at 1.44 to 1.93 Å) and from 1.84 to 2.16 Å with Co on N's site (1 N and 3 Co, which end at 1.93 to 2.23 Å). The distances that shorten by 0.4 Å or more, to under 3.6 Å, are 2 N–N from 1.84 to 1.44 Å and 3 N–N from 3.01 to 2.42 Å.", "The exchanged atoms' moments: Co +1.9 μB, against −1.1 on its own site. Each is counted in a sphere whose size follows the atom's shortest bond, so part of a change can come from that. It has a net moment of 4.26 μB.", "A learned potential (PET-OMat) finds the crystal itself ready to distort, which may be its own error, so DFT started from the undistorted crystal. Other minima weren't looked for, and one may be lower. The relaxation kept any symmetry that the pair has, which may be all that stops its atoms from going back.", "The remaining notes are on the crystal's structure and ground state.", "In its magnetic order, a distortion strains the crystal by up to 1.9%, which is averaged out in the structure that is given."]}, "run_times": {"this_property": ["The learned potential PET-OMat, relaxations of a supercell with an antisite pair (72 atoms, 1 defect position): 29 s on 16 vCPUs (Intel Xeon).", "Our DFT code, r²SCAN relaxation in a fixed cell (72 atoms, 3×3×3 k-mesh, spin-polarised, 18 steps): 2.6 h on 16 vCPUs (AMD EPYC).", "Our DFT code, r²SCAN single point, 2 runs (72 atoms, spin-polarised): 2.3 min (3×3×3 k-mesh) and 15 min (6×6×6 k-mesh) on 16 vCPUs (AMD EPYC).", "Our DFT code, r²SCAN single point (4 atoms, 3,888 k-points, spin-polarised): 35 s on 16 vCPUs (AMD EPYC).", "Our DFT code, r²SCAN single point (4 atoms, 486 k-points, spin-polarised): 22 s on 4 vCPUs (AMD EPYC).", "Our DFT code, r²SCAN relaxation in a fixed cell (72 atoms, 3×3×3 k-mesh, spin-polarised, 5 steps): 2.8 min on 16 vCPUs (AMD EPYC).", "Together these used 48 vCPU-hours.", "Its runs, timed or not, include those on the perfect crystal."]}}